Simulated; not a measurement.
{"film": "amorphous Al₂O₃", "guest": "Au", "charge": "+1", "method": "Plane-wave PAW DFT in our DFT code, at Γ, in fixed periodic cells with one added atom of the guest. Many starts were proposed by a learned potential, and r²SCAN found every structure here, with a cutoff of 330 eV, coarse grids and a held total spin. Energies are single points at those structures, with a free spin and the program's search for lower electronic states, in r²SCAN, r²SCAN+rVV10 and PBEsol at 570 eV, and in HSE06 and DD-PBE0 at 510 eV. (The cutoffs are smooth, and the program's warnings quote their upper ends, 10% higher.) Another method may prefer another site, spin or path than r²SCAN's. DD-PBE0 is PBE0 with 1/ε∞ of exact exchange, here 0.36. A full shell with a wide gap was tested for a magnetic state only in r²SCAN. There is no spin–orbit coupling, and no thermal or zero-point term. A cell's highest filled and lowest empty Kohn–Sham levels are given where they lie at the guest, shifted for its images, which can put them outside the gap.", "cells": "The film is modelled by 6 periodic cells, with no surface, which were chosen from 8 for a low energy and a wide gap. First the learned potential PET-MAD-S 1.6 quenched them from the melt at a median rate of about 60 K/ps, with springs to keep hot anions from pairing. r²SCAN, in an earlier build of our DFT code, then aged each by keeping whichever of over 100 local disturbances lowered it, and r²SCAN+rVV10 relaxed it to zero stress. This record uses 4 of them.", "check_against_measurements": "This film and charge haven't been checked. In the method's main check, which it missed, singly charged ions' barriers in SiO₂ and As₂Se₃ were about a quarter too low. Six looser comparisons were from 56% too low to 31% too high, and four disputed or doubtful measurements were missed by factors of 2 to 9.", "known_errors": "Cells' barriers scatter by a median 21% of their mean. A missed chain leaves a barrier too high, and a missed site too low. Searched twice as hard from another seed, 11 barriers under 2.8 eV moved by a mean of 7% (37% at worst). Higher ones are usually too high: 11 moved by a mean of 12% (39% at worst), mostly downwards. The RPA, at r²SCAN's structures, differed from 113 full shells' barriers by a mean of 4%, and VASP's r²SCAN from 14 barriers by 1%. In cells four times as large, 9 barriers at charge +1 moved by a mean of 1.4%, and 3 other saddles weren't found again. Real films have rarer and deeper traps, and other defects, than a few small cells do.", "film_alone": {"atoms_in_a_cell": {"Al": 44, "O": 66}, "density_g_per_cm3": 3.18, "r²SCAN_permittivity_at_Γ_as_a_median_of_three_cells": {"static": 7.99, "optical": 2.79}, "gap_at_Γ_eV": {"r²SCAN": 4.46, "r²SCAN+rVV10": 4.38, "PBEsol": 3.7, "HSE06": 5.53, "DD-PBE0": 7.41}}, "definitions": "A cell's barrier is the highest top on the lowest chain of hops found that takes the guest from its lowest site to a site at least 10 Å away, and counts from the lowest site. The search, in r²SCAN, pulled the guest from the low sites in many directions, ran elastic bands between some of them, converged the saddles that mattered, and relaxed to both sides of each. The other methods were run only at the first site and r²SCAN's one or two highest tops, so they can miss their own highest. It's that atom's own barrier, with no field and no other defect. The charge is the whole cell's, and the barrier has no correction for its images. The film's strain energy is that of its atoms as they stand, with the guest taken away, over the untouched film. Its lasting change compares the last site with the first, each emptied and relaxed. Two of the film's atoms count as bonded up to 0.33 Å over their covalent radii's sum, unless both are Si, Ge, B or P and they share two or more N, O or C neighbours. A bond is listed as broken or made only if their distance also changes by over 0.5 Å, and a metal's contacts with metals, Si or Ge aren't listed.", "this_charge's_mean_energy_over_the_stablest_at_mid-gap_eV": {"r²SCAN": 0.0, "HSE06": 0.0}, "mean_barrier_eV": {"r²SCAN": 3.38, "r²SCAN+rVV10": 3.42, "PBEsol": 3.24, "HSE06": 3.28, "DD-PBE0": 3.29}, "methods_spread_percent_of_r²SCAN's": 5, "methods_agree_on_the_cells'_order": true, "rates": {"about": "log₁₀ of the rate a second of such a move, from each method's mean barrier, with an assumed prefactor of 10¹³ a second, no field, and the film and the charge unchanged. An error of 0.2 eV is 1.5 powers of ten at 400 °C.", "100 °C": {"r²SCAN": -32.7, "r²SCAN+rVV10": -33.2, "PBEsol": -30.8, "HSE06": -31.3, "DD-PBE0": -31.4, "r²SCAN's_slowest_and_fastest_cells": [-40.0, -25.4]}, "400 °C": {"r²SCAN": -12.3, "r²SCAN+rVV10": -12.6, "PBEsol": -11.3, "HSE06": -11.6, "DD-PBE0": -11.6, "r²SCAN's_slowest_and_fastest_cells": [-16.4, -8.3]}}, "by_cell": {"cell 1": {"search": "4 paths that a learned potential proposed, 236 pulls and 23 bands met 67 sites and 24 converged saddles, in 7,937 force calls, of which the last 4,635 gained little or nothing.", "barrier_eV": {"r²SCAN": 3.92, "r²SCAN+rVV10": 3.93, "PBEsol": 3.67, "HSE06": 3.88, "DD-PBE0": 3.95}, "r²SCAN": {"lowest_site": {"film's_bonds_changed": "none", "neighbours_Å": "O 2.05, O 2.12", "guest's_Bader_charge_e": 0.44, "cell's_moment_μB": 0, "film's_strain_energy_eV": 0.7, "atoms_within_3.6_Å_of_the_guest_xyz": "O -1.73 1.09 -0.11; O 1.88 -0.97 -0.07; O 1.89 0.25 2.13; Al 2.47 -0.07 -1.59; O 1.37 0.94 -2.46; O -1.41 -2.81 0.26; O 2.13 2.38 0.11; Al -2.54 0.93 -1.71; Al 1.75 -2.65 -0.82; Al -2.87 0.85 1.38; O -0.32 -1.74 2.78; Al -1.32 3.09 0.23; O -1.28 1.12 -2.91; O -0.34 3.12 -1.33; Al 0.80 -0.45 3.29; Al 2.03 2.04 1.85; Al 3.15 -0.93 1.35; Al -0.34 -3.14 1.69"}, "highest_top": {"distance_from_the_lowest_site_Å": 3.9, "film's_bonds_changed_since_then": {"broken": {"Al–O": 3}, "made": {"Al–O": 1}}, "neighbours_Å": "O 2.07, O 2.30, O 2.49, Al 3.06", "guest's_Bader_charge_e": 0.28, "cell's_moment_μB": 0, "highest_filled_level": {"over_the_film's_valence_edge_eV": -0.14, "share_on_the_guest": 0.41}, "lowest_empty_level": {"over_the_film's_valence_edge_eV": 2.64, "share_on_the_guest": 0.34}, "film's_strain_energy_eV": 4.16, "atoms_within_3.6_Å_of_the_guest_xyz": "O -1.20 1.47 -0.83; O 1.66 0.50 1.51; O -0.81 -0.70 2.25; Al -0.90 0.59 -2.32; O -0.08 -2.68 0.27; Al 2.52 -0.91 0.91; Al 0.38 0.51 2.78; O 2.30 -1.65 -0.68; Al 1.97 1.39 -1.88; O 0.75 0.65 -2.96; Al -2.86 1.50 -0.17; Al 0.14 -2.51 2.07; O -3.26 0.11 0.94; O -0.16 2.16 2.62; O -1.69 -0.92 -2.81; Al 1.18 -3.05 -1.10; O 1.84 -1.93 2.20; O 2.11 2.68 -0.62"}, "hops": [{"top_eV": 3.84, "neighbours_at_the_top_Å": "O 2.02, O 2.07, Al 2.56", "next_site_eV": 3.13, "neighbours_there_Å": "O 1.96, O 2.01, Al 2.70", "guest_moves_Å": 3.0, "film's_largest_move_Å": 1.7, "lesser_sites_passed": 1}, {"top_eV": 3.92, "neighbours_at_the_top_Å": "O 2.07, O 2.30, O 2.49, Al 3.06", "next_site_eV": 3.31, "neighbours_there_Å": "O 2.06, O 2.09, O 2.43", "guest_moves_Å": 1.9, "film's_largest_move_Å": 0.4}, {"top_eV": 3.75, "neighbours_at_the_top_Å": "O 2.05, O 2.06, O 2.47", "next_site_eV": 1.2, "neighbours_there_Å": "O 2.16, O 2.36, O 2.44, O 2.54, Al 2.82", "guest_moves_Å": 1.6, "film's_largest_move_Å": 1.6}, {"top_eV": 2.6, "neighbours_at_the_top_Å": "O 2.18, O 2.20, O 2.23, O 2.27, Al 2.64", "next_site_eV": 0.27, "neighbours_there_Å": "O 2.09, O 2.10", "guest_moves_Å": 5.1, "film's_largest_move_Å": 0.2, "lesser_sites_passed": 1}, {"top_eV": 0.65, "neighbours_at_the_top_Å": "O 2.30, O 2.33, O 2.55", "next_site_eV": 0.23, "neighbours_there_Å": "O 2.10, O 2.13", "guest_moves_Å": 1.6, "film's_largest_move_Å": 0.8, "lesser_sites_passed": 1}, {"top_eV": 0.69, "neighbours_at_the_top_Å": "O 2.22, O 2.44, O 2.62", "next_site_eV": 0.34, "neighbours_there_Å": "O 2.06, O 2.16, Al 2.77", "guest_moves_Å": 1.8, "film's_largest_move_Å": 0.2}], "film's_bonds_changed_at_the_end": {"broken": {"Al–O": 2}, "made": {"Al–O": 1}}, "lasting_change_in_the_film_eV": 0.15}}, "cell 2": {"search": "16 paths that a learned potential proposed, 1663 pulls and 40 bands met 427 sites and 106 converged saddles, in 47,102 force calls, of which the last 9,520 gained little or nothing. It had gone on from a lower site that was found after it first ended.", "barrier_eV": {"r²SCAN": 3.58, "r²SCAN+rVV10": 3.64, "PBEsol": 3.5, "HSE06": 3.46, "DD-PBE0": 3.47}, "r²SCAN": {"lowest_site": {"film's_bonds_changed": {"broken": {"Al–O": 11}, "made": {"Al–O": 9}}, "neighbours_Å": "O 1.99, O 2.06, Al 2.62", "guest's_Bader_charge_e": 0.38, "cell's_moment_μB": 0, "highest_filled_level": {"over_the_film's_valence_edge_eV": 0.29, "share_on_the_guest": 0.5}, "film's_strain_energy_eV": 1.86, "atoms_within_3.6_Å_of_the_guest_xyz": "O -0.13 -1.62 1.15; O 0.23 1.81 -0.94; Al 0.69 0.75 2.41; O -2.22 0.16 -1.61; O 1.17 -1.91 -1.61; O 1.64 1.89 1.36; Al 1.92 2.09 -0.43; O -0.99 0.20 2.94; Al -1.48 -1.47 2.35; O -2.72 -1.14 1.07; Al 1.24 -2.17 2.08; O 0.31 0.16 -3.24; O 3.17 0.78 -0.68; O 1.83 -0.54 2.75; Al 0.37 1.94 -2.77; Al -2.29 2.07 -1.60; O -1.16 2.68 1.93; Al -3.38 -0.83 -0.65; Al -1.49 -0.04 -3.26; Al 1.49 -1.13 -3.08"}, "highest_top": {"distance_from_the_lowest_site_Å": 2.4, "film's_bonds_changed_since_then": {"broken": {"Al–O": 8}, "made": {"Al–O": 6}}, "neighbours_Å": "O 1.95, O 2.01, Al 2.35", "guest's_Bader_charge_e": 0.24, "cell's_moment_μB": 0, "highest_filled_level": {"over_the_film's_valence_edge_eV": -0.07, "share_on_the_guest": 0.4}, "film's_strain_energy_eV": 4.29, "atoms_within_3.6_Å_of_the_guest_xyz": "O -1.65 -0.95 -0.44; O 1.06 1.57 0.69; Al -0.72 1.98 1.04; O 2.35 -0.89 0.78; O 1.44 -0.12 -2.24; Al -1.68 -0.79 -2.19; Al 1.12 1.61 -2.21; O -1.70 0.08 2.50; O -1.71 1.00 -2.28; Al 2.46 0.91 1.57; Al -1.52 -2.65 -0.17; Al 1.53 -2.40 1.33; O -0.08 -3.18 0.76; O -1.98 2.65 0.11; O 0.09 2.94 -1.75; O 0.92 -1.69 2.93"}, "hops": [{"top_eV": 3.58, "neighbours_at_the_top_Å": "O 1.95, O 2.01, Al 2.35", "next_site_eV": 1.63, "neighbours_there_Å": "O 1.98, O 1.99, O 2.54, O 2.59, Al 2.90", "guest_moves_Å": 3.6, "film's_largest_move_Å": 2.2, "lesser_sites_passed": 4}, {"top_eV": 2.85, "neighbours_at_the_top_Å": "O 2.07, O 2.31, Al 2.46, Al 2.46, O 2.48", "next_site_eV": 1.56, "neighbours_there_Å": "O 2.07, O 2.09, O 2.50, Al 2.94", "guest_moves_Å": 4.2, "film's_largest_move_Å": 1.2, "lesser_sites_passed": 1}, {"top_eV": 3.16, "top_is": "the highest point of a pull or a band, as no saddle converged", "neighbours_at_the_top_Å": "O 2.23, O 2.24, Al 2.37, O 2.44, O 2.53, O 2.61", "next_site_eV": 0.97, "neighbours_there_Å": "O 2.07, O 2.10, O 2.58, Al 2.95", "guest_moves_Å": 0.2, "film's_largest_move_Å": 0.9, "lesser_sites_passed": 9}, {"top_eV": 2.94, "neighbours_at_the_top_Å": "O 2.07, O 2.09, O 2.62, Al 2.63, Al 2.86", "next_site_eV": 1.34, "neighbours_there_Å": "O 1.97, O 2.04, Al 3.07", "guest_moves_Å": 4.8, "film's_largest_move_Å": 3.7, "lesser_sites_passed": 7}, {"top_eV": 3.2, "top_is": "the highest point of a pull or a band, as no saddle converged", "neighbours_at_the_top_Å": "O 2.04, O 2.09, Al 2.46, Al 2.55, O 2.60", "next_site_eV": 0.94, "neighbours_there_Å": "O 1.97, O 2.07, Al 2.52", "guest_moves_Å": 3.4, "film's_largest_move_Å": 1.7, "lesser_sites_passed": 5}, {"top_eV": 3.58, "neighbours_at_the_top_Å": "O 2.09, O 2.27, Al 2.53, O 2.55, O 2.58, O 2.60", "next_site_eV": 2.02, "neighbours_there_Å": "O 2.00, O 2.17, Al 2.52, O 2.57, O 2.60", "guest_moves_Å": 4.1, "film's_largest_move_Å": 0.9}], "film's_bonds_changed_at_the_end": {"broken": {"Al–O": 18}, "made": {"Al–O": 19}}, "lasting_change_in_the_film_eV": -1.0}}, "cell 3": {"search": "4 paths that a learned potential proposed, 261 pulls and 15 bands met 99 sites and 28 converged saddles, in 8,376 force calls, of which the last 4,971 gained little or nothing.", "barrier_eV": {"r²SCAN": 2.84, "r²SCAN+rVV10": 2.88, "PBEsol": 2.71, "HSE06": 2.76, "DD-PBE0": 2.78}, "r²SCAN": {"lowest_site": {"film's_bonds_changed": {"broken": {"Al–O": 2}, "made": {"Al–O": 2}}, "neighbours_Å": "O 2.07, O 2.17", "guest's_Bader_charge_e": 0.33, "cell's_moment_μB": 0, "highest_filled_level": {"over_the_film's_valence_edge_eV": 0.24, "share_on_the_guest": 0.49}, "film's_strain_energy_eV": 1.2, "atoms_within_3.6_Å_of_the_guest_xyz": "O -1.96 -0.24 0.63; O 2.07 0.37 -0.54; Al -1.80 1.63 0.88; O -0.04 -2.43 0.98; O 0.82 -1.93 -1.70; O -1.88 -0.91 -1.82; Al 2.58 -0.14 1.21; O 1.41 -0.56 2.45; O -0.35 2.86 0.59; Al 2.22 -0.90 -1.84; O 0.73 1.86 -2.30; O -2.40 1.86 -0.82; Al -2.22 0.76 -2.15; O -1.27 1.37 2.65; Al -2.95 -1.39 -0.44; Al 0.36 -3.26 -0.53; Al -0.72 -1.95 -2.63; Al 2.22 2.21 -1.30; Al 0.23 0.57 3.39; Al 1.10 2.94 1.48; Al 0.59 -2.15 2.72"}, "highest_top": {"distance_from_the_lowest_site_Å": 6.1, "film's_bonds_changed_since_then": {"broken": {"Al–O": 3}, "made": {"Al–O": 2}}, "neighbours_Å": "O 2.09, O 2.28, O 2.35, Al 2.47, Al 2.58", "guest's_Bader_charge_e": 0.21, "cell's_moment_μB": 0, "lowest_empty_level": {"over_the_film's_valence_edge_eV": 2.59, "share_on_the_guest": 0.3}, "film's_strain_energy_eV": 1.4, "atoms_within_3.6_Å_of_the_guest_xyz": "O 1.18 -0.35 1.68; O 0.23 -0.84 -2.11; O -0.91 1.78 -1.24; Al 2.15 0.97 0.73; Al 0.49 -2.04 1.47; Al -1.15 0.29 -2.29; O 1.08 2.51 0.31; O -2.09 1.15 1.39; O -1.32 -1.50 1.92; O -2.13 -1.01 -1.56; Al -0.77 -2.28 -1.59; O -0.24 -2.98 -0.05; Al -1.69 2.46 0.26; Al -1.51 0.09 2.74; O 3.11 0.79 -0.72; Al 0.60 3.07 -1.38; O 2.79 -1.50 -1.66"}, "hops": [{"top_eV": 1.57, "neighbours_at_the_top_Å": "O 2.10, O 2.39, O 2.44, O 2.45, Al 2.67, Al 2.74, Al 3.02", "next_site_eV": 1.03, "neighbours_there_Å": "O 1.96, O 2.05, O 2.45, Al 2.57, Al 2.70, Al 2.76", "guest_moves_Å": 2.8, "film's_largest_move_Å": 0.3}, {"top_eV": 2.31, "neighbours_at_the_top_Å": "O 1.99, O 2.16, O 2.38, O 2.58, Al 2.59, Al 2.63, Al 2.74", "next_site_eV": 2.05, "neighbours_there_Å": "O 1.94, O 2.01, O 2.46, Al 2.52, Al 3.11", "guest_moves_Å": 1.6, "film's_largest_move_Å": 0.9}, {"top_eV": 2.84, "neighbours_at_the_top_Å": "O 2.09, O 2.28, O 2.35, Al 2.47, Al 2.58", "next_site_eV": 2.57, "neighbours_there_Å": "O 1.99, O 2.03, Al 2.40", "guest_moves_Å": 2.8, "film's_largest_move_Å": 1.1, "lesser_sites_passed": 3}, {"top_eV": 2.83, "neighbours_at_the_top_Å": "O 2.04, O 2.16, O 2.34, Al 2.35, O 2.45", "next_site_eV": 1.21, "neighbours_there_Å": "O 1.95, O 2.02, Al 2.39, Al 2.90", "guest_moves_Å": 2.0, "film's_largest_move_Å": 0.8}, {"top_eV": 2.51, "neighbours_at_the_top_Å": "O 1.97, O 2.38, O 2.43, O 2.44, Al 2.48, Al 2.58", "next_site_eV": 2.12, "neighbours_there_Å": "O 1.95, O 2.06, Al 2.57, O 2.61, Al 2.67", "guest_moves_Å": 1.7, "film's_largest_move_Å": 0.4, "lesser_sites_passed": 1}, {"top_eV": 2.75, "neighbours_at_the_top_Å": "O 2.19, O 2.23, O 2.26, O 2.41, Al 2.46, O 2.50, Al 2.66, Al 2.70", "next_site_eV": 1.92, "neighbours_there_Å": "O 2.03, O 2.08, O 2.48, Al 2.55, O 2.61, O 2.61, Al 2.73, Al 2.90", "guest_moves_Å": 1.9, "film's_largest_move_Å": 0.9}], "film's_bonds_changed_at_the_end": {"broken": {"Al–O": 3}, "made": {"Al–O": 5}}, "lasting_change_in_the_film_eV": -0.24}}, "cell 4": {"search": "15 paths that a learned potential proposed, 368 pulls and 15 bands met 144 sites and 51 converged saddles, in 11,749 force calls, of which the last 4,770 gained little or nothing.", "barrier_eV": {"r²SCAN": 3.18, "r²SCAN+rVV10": 3.22, "PBEsol": 3.09, "HSE06": 3.04, "DD-PBE0": 2.96}, "r²SCAN": {"lowest_site": {"film's_bonds_changed": {"broken": {"Al–O": 1}, "made": {"Al–O": 1}}, "neighbours_Å": "O 2.05, O 2.12, O 2.58, O 2.58, Al 2.83, Al 2.96, Al 3.10", "guest's_Bader_charge_e": 0.33, "cell's_moment_μB": 0, "highest_filled_level": {"over_the_film's_valence_edge_eV": 0.02, "share_on_the_guest": 0.43}, "film's_strain_energy_eV": 1.41, "atoms_within_3.6_Å_of_the_guest_xyz": "O -0.58 -0.60 -1.87; O 0.97 0.46 1.83; O -1.09 -1.23 1.99; O 2.14 -1.18 -0.84; Al -2.45 -0.35 1.35; O 2.08 2.00 -0.21; O -0.33 2.91 0.10; Al 1.14 -1.12 -2.46; Al 2.66 0.58 -1.14; Al -2.36 -0.69 -1.64; Al 1.76 -2.25 0.79; O -2.38 1.39 1.34; Al -1.98 2.38 -0.02; O -2.52 1.25 -1.31; Al 1.52 2.26 1.56; Al 0.28 -0.67 3.07; O 0.25 -3.23 0.47; O 1.80 0.60 -2.70; O -3.10 -1.14 -0.09; Al 0.88 3.10 -1.10"}, "highest_top": {"distance_from_the_lowest_site_Å": 4.5, "film's_bonds_changed_since_then": {"broken": {"Al–O": 3}, "made": {"Al–O": 2}}, "neighbours_Å": "O 2.03, O 2.17, Al 2.44, O 2.51, O 2.55, Al 2.56", "guest's_Bader_charge_e": 0.22, "cell's_moment_μB": 0, "highest_filled_level": {"over_the_film's_valence_edge_eV": -0.2, "share_on_the_guest": 0.37}, "lowest_empty_level": {"over_the_film's_valence_edge_eV": 3.26, "share_on_the_guest": 0.23}, "film's_strain_energy_eV": 2.76, "atoms_within_3.6_Å_of_the_guest_xyz": "O 1.43 -1.38 -0.42; O -2.17 0.01 0.04; Al -1.60 -0.87 -1.62; O -0.81 1.99 -1.30; Al 2.47 -0.27 0.41; O 1.94 1.24 1.10; Al -1.81 1.81 0.07; O -1.18 -2.41 -0.92; O 0.35 -0.05 2.85; O -0.79 2.34 1.47; Al 0.57 -2.83 -0.05; Al 0.65 1.61 2.50; O -0.43 -0.77 -3.04; Al 0.68 2.90 -1.43; Al -2.94 -0.78 1.49; O 2.12 2.06 -1.78; O -0.50 -3.13 1.37"}, "hops": [{"top_eV": 1.77, "neighbours_at_the_top_Å": "O 2.14, O 2.27, O 2.29, O 2.33, Al 2.38", "next_site_eV": 0.6, "neighbours_there_Å": "O 2.01, O 2.05, Al 2.48, Al 2.57", "guest_moves_Å": 4.4, "film's_largest_move_Å": 0.6, "lesser_sites_passed": 1}, {"top_eV": 2.41, "neighbours_at_the_top_Å": "O 2.04, O 2.10, O 2.55, Al 2.97", "next_site_eV": 1.25, "neighbours_there_Å": "O 2.03, O 2.07, O 2.58", "guest_moves_Å": 4.3, "film's_largest_move_Å": 0.8, "lesser_sites_passed": 4}, {"top_eV": 3.18, "neighbours_at_the_top_Å": "O 2.03, O 2.17, Al 2.44, O 2.51, O 2.55, Al 2.56", "next_site_eV": 0.32, "neighbours_there_Å": "O 1.97, O 2.02, O 2.53", "guest_moves_Å": 5.0, "film's_largest_move_Å": 0.6, "lesser_sites_passed": 1}, {"top_eV": 1.18, "neighbours_at_the_top_Å": "O 1.98, O 2.25, O 2.38, Al 2.90", "next_site_eV": 0.42, "neighbours_there_Å": "O 1.94, O 1.98, Al 3.07", "guest_moves_Å": 1.4, "film's_largest_move_Å": 0.5}, {"top_eV": 2.2, "neighbours_at_the_top_Å": "O 1.97, O 2.35, O 2.39, Al 2.41, Al 2.64", "next_site_eV": 1.27, "neighbours_there_Å": "O 1.96, O 2.04, Al 2.86", "guest_moves_Å": 3.0, "film's_largest_move_Å": 1.5, "lesser_sites_passed": 2}, {"top_eV": 2.69, "neighbours_at_the_top_Å": "O 2.03, O 2.22, O 2.28, Al 2.76", "next_site_eV": 2.63, "neighbours_there_Å": "O 2.04, O 2.09, O 2.42, Al 2.56, O 2.62", "guest_moves_Å": 1.2, "film's_largest_move_Å": 1.0}], "film's_bonds_changed_at_the_end": {"broken": {"Al–O": 3}, "made": {"Al–O": 5}}, "lasting_change_in_the_film_eV": 0.99}}}, "doubts": ["Some of these results are doubtful; see the notes after them."], "notes_on_the_results": {"doubts": ["In cell 1 the guest leaves the film damaged, so a lower way probably exists, which may be a collective one.", "In cell 4 the guest leaves the film damaged, so a lower way probably exists, which may be a collective one."]}, "run_times": ["further relaxations at one charge, in r²SCAN at the searches' cutoff, in our DFT code, 4 runs (111 atoms): 47 to 68 s each on one H100.", "a stretch of the search for hops, in r²SCAN at the searches' cutoff, in our DFT code, 11 runs (111 atoms): 275 to 2,216 s each on one H100.", "searches for saddles and their ends with a learned potential, and not DFT, 10 runs (111 atoms): 225 to 594 s each on one shared H100.", "saddles from proposed paths, in r²SCAN at the searches' cutoff, in our DFT code, 5 runs (111 atoms): 48 to 221 s each on one H100.", "single points in r²SCAN, with the search for lower states, in our DFT code, 17 runs (110 to 111 atoms): 42 to 454 s each on 8 vCPUs (AMD EPYC 9755).", "single points in r²SCAN, then r²SCAN+rVV10, then PBEsol, with the search for lower states, in our DFT code, 11 runs (111 atoms): 72 to 159 s each on 8 vCPUs (AMD EPYC 9755).", "single points in HSE06, then DD-PBE0, with the search for lower states, in our DFT code, 11 runs (111 atoms): 14 to 27 s each on one H100.", "relaxations of the film with the guest taken out, in r²SCAN at the searches' cutoff, in our DFT code, 5 runs (110 atoms): 67 to 236 s each on 4 vCPUs (AMD EPYC 9755).", "bands that could complete a lower chain, in r²SCAN at the searches' cutoff, in our DFT code, 3 runs (111 atoms): 25 to 62 s each on one H100."]}